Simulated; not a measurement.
{"material": "I-42m Zr₃GeO₈(001) on Fm-3m Ni(100)", "what": "A dielectric film's permittivity, and the inverse capacitance of its ideal interface, calculated in r²SCAN+rVV10", "check_against_measurements": "The interface capacitance from this method failed its check against measurements, so it is only an ideal, abrupt interface's and shouldn't be taken for a real device's. On six measured capacitors it did worse than guessing, being about 60 m²/F too low for two of amorphous Al₂O₃, for which sapphire stood in, and from 7 too low to 9 too high for the others. The permittivities were far better than guessing, but also missed the bars that were set beforehand: the static one through a few crystals with soft modes, and the electronic one narrowly.", "cell": {"method": "Both lattices are from r²SCAN+rVV10 in VASP, and the electrode is strained to fit the film. This is the pair's smallest fit, whose faces needn't be those that would grow. The learned potential PET-MAD, with D3's dispersion, relaxed 32 placings and chose the endings and how the two lie. The potential has no spin, so it held the electrode rigid, with stand-ins for any Fe or Co. r²SCAN+rVV10 in our DFT code then relaxed the stack to 0.01 eV/Å, within any symmetry that it nearly had, and with the electrode's last 3 Å held where that potential left it. In DFT the electrode started as a ferromagnet. It wasn't searched for unstable modes, and nothing tests whether the two would react.", "film": {"bulk_lattice_lengths_A": [5.009, 5.009, 10.454], "atoms": 60, "thickness_between_outer_atoms_A": 25.4, "plane_at_the_interface_before_relaxing": "2 O"}, "electrode": {"bulk_lattice_lengths_A": [3.469, 3.469, 3.469], "atoms": 24, "thickness_between_outer_atoms_A": 8.5, "plane_at_the_interface_before_relaxing": "4 Ni", "strain_in_the_plane": "+2.1% and +2.1%"}, "shortest_distance_across": "1.96 Å, from the electrode's Ni to the film's O"}, "definitions": "The permittivity is along the film's normal. For a film of thickness t, 1/C per area is t/(ε ε₀) plus this one interface's inverse capacitance, and a capacitor's other interface adds its own. t counts from where the film would begin if all its atoms had the density of its middle, and each Å by which that plane is moved into the film adds 11.29/ε m²/F. A negative value only means that the film acts thinner than t. The added oxide thickness is the same quantity in Å of SiO₂. The electrode's imperfect screening is included. A small part of that, the Fermi level's rise within its bands, was worked out from its levels outside the program. Here t counts from 1.17 Å above the electrode's highest atom. Our DFT code's own output counts t from the input's dielectric_boundary, midway between the two sides, and lacks that small part, so it prints another value.", "with_relaxed_ions": {"method": "r²SCAN+rVV10, on 5×5 k-points with 0.15 eV of Gaussian smearing. A charged sheet over the film draws in 3×10¹² electrons per cm², and the values come from a straight line through the potential's change in the film. The ions relax in its field, at 0 K, with the film free along its normal and in shear but clamped in its plane. Constant forces cancel those that the first relaxation left.", "program": "Our DFT code (PAW, 500 eV)", "known_error": "The permittivity was a median of 4% from measurements at room temperature, on 39 crystals, but four of the five measured above 30 came out 18 to 110% too high. The inverse capacitance failed its check, and in trials on about 40 stacks a thicker film, a tighter relaxation or an electrode's finer k-mesh moved it by up to 0.8 m²/F, but for one that then fell into another structure.", "moment_of_the_cell_bohr_magnetons": 17.8, "errors_from_the_lines_bend_and_any_leak_alone": {"permittivity": 0.1, "inverse_capacitance_m2_per_F": 0.07}, "static_permittivity": 15.7, "inverse_interface_capacitance_m2_per_F": 0.6, "added_oxide_thickness_A": 0.2}, "with_frozen_ions": {"method": "r²SCAN+rVV10, on 5×5 k-points with 0.15 eV of Gaussian smearing. A charged sheet over the film draws in 3×10¹² electrons per cm², and the values come from a straight line through the potential's change in the film. The ions are frozen.", "program": "Our DFT code (PAW, 500 eV)", "known_error": "The permittivity was 5% too high on average, against 36 measured crystals. This inverse capacitance wasn't compared with measurements. A k-mesh twice as fine moved it by up to 0.3 m²/F on ten electrodes. VASP repeated it within 0.5 on five of the six stacks that had a value in both codes.", "moment_of_the_cell_bohr_magnetons": 17.8, "errors_from_the_lines_bend_and_any_leak_alone": {"permittivity": 0.008, "inverse_capacitance_m2_per_F": 0.06}, "electronic_permittivity": 4.56, "inverse_interface_capacitance_m2_per_F": -1.1, "added_oxide_thickness_A": -0.4}, "bulk_crystal": {"method": "The dielectric response of the film's bulk crystal in r²SCAN+rVV10, along the film's normal, at 0 K and in a fixed cell", "program": "our DFT code", "known_error": "Against measurements, the electronic value was 5% too high on average (41 crystals). The static one was a median of 5% off (43), but up to 60% too high where a mode is soft, and over three times too high in rutile.", "pressure_at_this_lattice_GPa": -0.3, "static_permittivity": 15.7, "electronic_permittivity": 4.56}, "structure": {"about": "As relaxed above. The first 60 atoms are the film's.", "cell_in_the_plane_A": [[5.009, 0.0], [0.0, 5.009]], "symbols": "O O Zr Ge O O O O Zr Zr O O O O Zr Ge O O O O Zr Zr O O O O Zr Ge O O O O Zr Zr O O O O Zr Ge O O O O Zr Zr O O O O Zr Ge O O O O Zr Zr O O Ni Ni Ni Ni Ni Ni Ni Ni Ni Ni Ni Ni Ni Ni Ni Ni Ni Ni Ni Ni Ni Ni Ni Ni", "positions_A": "1.16 1.16 41.37; 3.84 3.84 41.37; 2.50 2.50 40.44; 5.01 0.00 40.67; 1.08 3.93 39.70; 3.93 1.08 39.70; 3.46 3.46 38.76; 1.54 1.55 38.76; 2.50 0.00 37.88; 5.01 2.50 37.88; 0.98 4.03 36.96; 4.03 0.98 36.96; 3.58 3.58 36.17; 1.43 1.43 36.17; 0.00 0.00 35.26; 2.50 2.50 35.25; 3.58 1.43 34.33; 1.43 3.58 34.33; 0.98 0.98 33.58; 4.02 4.03 33.58; 0.00 2.50 32.64; 2.50 0.00 32.64; 3.49 1.52 31.70; 1.52 3.49 31.70; 1.07 1.07 30.96; 3.94 3.94 30.96; 2.50 2.50 30.03; 0.00 0.00 30.03; 1.07 3.94 29.10; 3.94 1.07 29.10; 3.49 3.49 28.36; 1.52 1.52 28.36; 2.50 0.00 27.42; 0.00 2.50 27.42; 0.98 4.02 26.47; 4.02 0.98 26.47; 3.57 3.57 25.74; 1.44 1.44 25.74; 0.00 0.00 24.80; 2.50 2.50 24.80; 3.57 1.44 23.87; 1.44 3.57 23.87; 0.98 0.98 23.14; 4.02 4.03 23.14; 0.00 2.50 22.19; 2.50 0.00 22.19; 3.49 1.52 21.24; 1.52 3.49 21.24; 1.07 1.07 20.51; 3.94 3.94 20.51; 2.50 2.50 19.57; 0.00 5.01 19.59; 1.06 3.95 18.65; 3.94 1.06 18.65; 3.49 3.48 17.90; 1.52 1.53 17.90; 2.50 5.01 17.01; 0.00 2.50 16.99; 1.16 3.86 16.00; 3.85 1.15 16.00; 3.76 2.50 6.00; 2.50 3.76 7.69; 3.76 2.50 9.40; 2.50 3.75 11.09; 3.75 2.53 12.79; 2.50 3.75 14.49; 1.25 2.50 6.00; 5.01 3.76 7.69; 1.25 2.51 9.40; 5.01 3.76 11.09; 1.25 2.48 12.79; 4.94 3.75 14.48; 3.76 0.00 6.00; 2.50 1.25 7.69; 3.76 0.00 9.40; 2.50 1.26 11.09; 3.75 -0.01 12.78; 2.51 1.26 14.49; 1.25 0.00 6.00; 5.01 1.25 7.69; 1.25 0.00 9.40; 5.00 1.25 11.09; 1.26 0.01 12.78; 5.08 1.26 14.48"}, "run_times": ["structure search with the learned potential PET-MAD and D3 (84 atoms): 195 s on 16 vCPUs (AMD EPYC).", "r²SCAN+rVV10 relaxation of the stack in our DFT code (84 atoms): 416 s on 16 vCPUs (AMD EPYC).", "r²SCAN+rVV10 gating of the stack with frozen ions in our DFT code (84 atoms): 1,080 s on 16 vCPUs (AMD EPYC).", "r²SCAN+rVV10 gating of the stack with relaxed ions in our DFT code (84 atoms): 1,287 s on 32 vCPUs (AMD EPYC).", "r²SCAN+rVV10 dielectric response of the bulk crystal in our DFT code (12 atoms): 71 s on 16 vCPUs (AMD EPYC)."]}